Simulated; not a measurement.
{"formula": "TiFeIrAl", "space_group": "F-43m", "property": "relaxed structure and formation energy", "method": {"name": "r²SCAN", "program": "dft", "known_error": "On alloys and other crystals with few anions or none in our tests, it missed measured formation enthalpies by 0.05 eV per atom and volumes by 1.5% on average. Its competing phases and elements may have used one too. Put on one zero, their energies agreed within 0.13 meV per atom in nine of ten, but about one magnetic run in fifty ended in another state."}, "notes": ["A learned potential took the relaxation's first steps, and DFT finished it. No distortion of lower symmetry was looked for, except any that an order of spins or orbitals brings, so the crystal may be unstable against one.", "The values with spin–orbit coupling rest on a further run, with no atom moved. All the others leave it out.", "The hull is built from a list of measured and predicted phases of these elements, in the same method. Most of those were relaxed by a learned potential and then loosely by DFT, which in a few left the potential's cell as it was.", "In our tests the cohesive energies of 22 transition metals missed by 0.4 eV per atom on average, and a compound carries its elements' errors in proportion.", "Our list of phases has no other structure of this formula, so none was compared.", "r²SCAN puts the magnetic metals Cr, Fe and Co too low in energy beside many of their compounds, so one that has been made can seem unstable, most of all where that element is among its competing phases. In our tests, the formation energies of CoSb, Co₂P, Zr₂Co, HfCo₂, FeGe, FeSi and Cr₃Si lay about 0.1 to 0.2 eV per atom above measured ones, but those of Pt's alloys with Cr or Fe (CrPt₃, FePt, FePt₃ and Fe₃Pt) lay about as far below.", "In an intermetallic compound, boride, carbide or silicide of a transition metal, the gap in r²SCAN can be too wide as well as too narrow."], "caution": "Some of these results are doubtful; see the notes after them.", "values": {"formation_energy_eV_per_atom": -0.789, "energy_above_hull_meV_per_atom": 0, "cohesive_energy_eV_per_atom": 5.81, "band_gap_eV": 0.6, "gap_is_direct": false, "least_direct_gap_eV": 0.66, "density_g_per_cm3": 10.2, "volume_Å3_per_atom": 13.14, "magnetic_order": "none", "formation_energy_with_spin_orbit_eV_per_atom": -0.784, "band_gap_with_spin_orbit_eV": 0.58, "least_direct_gap_with_spin_orbit_eV": 0.64, "dimensions_of_bonding": 3, "is_polar": false, "nearest_neighbours_Å": {"Fe–Al": 2.57, "Ti–Fe": 2.57, "Ti–Ir": 2.57}, "neighbours": {"Ti": "4 Fe at 2.57 Å, 4 Ir at 2.57 Å and 6 Al at 2.97 Å", "Fe": "4 Al at 2.57 Å, 4 Ti at 2.57 Å and 6 Ir at 2.97 Å", "Ir": "4 Ti at 2.57 Å, 4 Al at 2.57 Å and 6 Fe at 2.97 Å", "Al": "4 Fe at 2.57 Å, 4 Ir at 2.57 Å and 6 Ti at 2.97 Å"}, "lowest_mixture_of_other_formulas": [{"formula": "Ti13Ir8Al9", "space_group": "R3m", "share_of_atoms": 0.407, "formation_energy_eV_per_atom": -0.921, "structure_is_by_analogy": true}, {"formula": "Fe5Al", "space_group": "C2/m", "share_of_atoms": 0.3, "formation_energy_eV_per_atom": -0.138, "structure_is_by_analogy": true}, {"formula": "Ir2TiAl", "space_group": "I4/mmm", "share_of_atoms": 0.274, "formation_energy_eV_per_atom": -1.078, "structure_is_from": "OQMD"}, {"formula": "Ti8Ir7Al15", "space_group": "Imm2", "share_of_atoms": 0.018, "formation_energy_eV_per_atom": -0.896, "structure_is_by_analogy": true}], "energy_above_that_mixture_meV_per_atom": -61}, "structure": {"cell": {"a": 5.946}, "sites": [["Ti", "4a", 0, 0, 0], ["Fe", "4c", 0.25, 0.25, 0.25], ["Ir", "4d", 0.75, 0.75, 0.75], ["Al", "4b", 0.5, 0.5, 0.5]], "relaxed_in": "r²SCAN", "before_relaxation": {"source": "a calculated one from the Open Quantum Materials Database", "space_group": "F-43m", "cell": {"a": 5.972}, "sites": [["Ti", "4a", 0, 0, 0], ["Fe", "4c", 0.25, 0.25, 0.25], ["Ir", "4d", 0.75, 0.75, 0.75], ["Al", "4b", 0.5, 0.5, 0.5]]}}, "notes_on_the_results": {"notes": ["With a gap as narrow as this crystal's, r²SCAN can put the wrong valley lowest, as it does in Ge.", "The formation energy is relative to ω-Ti (lower in r²SCAN than its usual form), ferromagnetic bcc Fe, fcc Ir and fcc Al.", "The relaxed crystal is itself among the listed phases, one from Alexandria.", "No moments survive from a start with parallel spins.", "The band gap is indirect, from Γ to X. The least direct gap lies at Γ."]}, "run_times": {"relaxation_and_ground_state": ["The learned potential PET-OMat, first guess at the structure, which DFT may not use (4 atoms): 8 s on 4 vCPUs (AMD EPYC).", "r²SCAN single point, 4 runs (4 atoms): from 4 s (9×9×9 k-mesh) to 6 s (1,024 k-points) on 4 vCPUs (AMD EPYC), summing to 20 s.", "r²SCAN relaxation (4 atoms, 7×7×7 k-mesh, 5 steps): 6 s on 4 vCPUs (AMD EPYC).", "r²SCAN single point with band energies, 2 runs (4 atoms, 432 k-points): 4 s (bands at 11 k-points) and 7 s (bands at 97 k-points) on 4 vCPUs (AMD EPYC).", "r²SCAN+SOC single point with band energies (4 atoms, 6×6×6 k-mesh, bands at 8 k-points): 8 s on 4 vCPUs (AMD EPYC).", "Together these used 3.5 vCPU-minutes."]}}